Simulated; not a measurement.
{"formula": "CrNiP", "space_group": "Pnma", "property": "dilute substitutional solute", "of": {"solute": "Si"}, "method": {"name": "r²SCAN supercell, relaxed in a fixed cell and corrected for its strain", "program": "dft", "known_error": "In pure non-magnetic metals, plain r²SCAN missed 22 measured heats of solution by 0.13 eV on average and up to 0.5, 32 changes of volume by 0.6 Å³ and up to 3.8, with transition metals' the worst, and 18 bindings with a vacancy by 0.07 eV and up to 0.2, and all three heats at saturation were 0.3 to 0.7 eV too high; no compound was checked; no magnet was checked in this functional."}, "notes": ["One atom of Si took the place of one of P or Cr or Ni in a ferromagnetic supercell of 72 atoms that repeats every 9.7 Å, and the atoms were relaxed in the fixed cell. Each of three unlike sites was calculated.", "The remaining notes are on the crystal's structure and ground state.", "r²SCAN can give a metal moments that are too large, or that the real one lacks, and can choose the wrong order.", "r²SCAN's large moments on Cr made several metals' volumes over 5% too large in our tests."], "structure": {"cell": {"a": 5.942, "b": 3.519, "c": 6.795}, "sites": [["Cr", "4c", 0.0319, 0.25, 0.1711], ["Ni", "4c", 0.138, 0.25, 0.5629], ["P", "4c", 0.2581, 0.25, 0.8729]], "relaxed_in": "r²SCAN", "starting_structure": "a calculated one from the Materials Project"}, "values": {"replaces": "P", "heat_of_solution_from_its_element_eV": -1.24, "chemical_potential_of_the_replaced_atom_for_that_heat_from_its_element_eV": -1.84, "heat_of_solution_at_saturation_eV": 0.03, "change_of_volume_Å3_per_solute_atom": 0.0, "solute_moment_μB": -0.1}, "ground_state": {"method": "r²SCAN", "program": "dft", "energy_above_hull_meV_per_atom": 0, "magnetic_order": "ferromagnetic"}, "notes_on_the_results": {"notes": ["Its heat of solution on P is −1.24 eV, counted from Si (space group Fd-3m), so dissolving it gives off heat. That is for the growth of the host that favours the solute most, with a chemical potential, counted from the element at 0 K, of −1.84 eV for P, in equilibrium with elemental Cr and elemental Ni. The heat would be 2.17 eV on Cr and 2.53 eV on Ni, in the growth that favours each. So those differences needn't be site preferences. The Si prefers the site of P to that of Cr by 4.28 eV where the host is grown poorest in P, and the site of P to that of Cr by 1.89 eV where it is poorest in Cr or Ni. At saturation the heat on P is 0.03 eV, with chemical potentials, counted from the elements at 0 K, of −0.26 eV for Si and −0.82 eV for P, in equilibrium with solid CrNiSi from the Materials Project. The higher the heat at saturation, the less dissolves.", "With the Si on P, relaxing moves the nearest atoms: 4 Ni by 0.03 Å outwards; 5 Cr by 0.01 Å outwards on average. The Si stays on the site, and as nearest neighbours has 4 Ni at 2.27 to 2.32 Å and 5 Cr at 2.46 to 2.57 Å. By the cell's stress and the host's bulk modulus, each atom of Si would hardly change the crystal's volume, by 0.0 Å³. The Si has a moment of 0.12 μB, against the host's. It changes the crystal's net moment by −0.76 μB.", "On Cr the Si would change the volume by +3.8 Å³, has next to no moment, and has 5 P at 2.37 to 2.68 Å, 6 Ni at 2.52 to 2.94 Å and 2 Cr at 2.75 Å. On Ni it would change the volume by +1.4 Å³, has a moment of 0.10 μB against the host's, and has 4 P at 2.34 to 2.43 Å, 2 Ni at 2.48 Å and 6 Cr at 2.58 to 2.80 Å.", "No site between the atoms was calculated. Each cell was relaxed again after the Si had been pushed 0.3 Å off its place, so that no symmetry could hold it. That gained no more than 0.02 eV. A lower form may still have been missed. Zero-point motion and the entropy of vibrations are left out."]}, "run_times": {"this_property": ["Choice of a supercell: 2 s on 16 vCPUs (AMD EPYC).", "r²SCAN single point, 6 runs (spin-polarised): from 85 s (12 atoms, 1,080 k-points) to 14 min (72 atoms, 180 k-points) on 16 vCPUs (AMD EPYC), summing to 44 min.", "r²SCAN relaxation in a fixed cell, 9 runs (72 atoms, 24 k-points, spin-polarised): from 2.9 min (5 steps) to 3.8 min (6 steps) on 16 vCPUs, summing to 29 min.", "Together these used 20 vCPU-hours.", "Its runs, timed or not, include those on the perfect crystal, but not any shared ones behind its elements' energies and its competing phases."]}}